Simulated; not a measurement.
{"formula": "SbAsSe3", "space_group": "P2_1/m", "property": "Seebeck coefficient against doping and temperature", "of": {"carriers": "electrons"}, "method": {"name": "Boltzmann equation at a constant relaxation time, on HSE06's bands with spin–orbit coupling, as our own script fitted them to its levels and r²SCAN's", "program": "The DFT code and BoltzTraP2 26.3.1", "known_error": "In our tests on 16 doped crystals with gaps under 1 eV in r²SCAN, it missed 66 measured coefficients by 20 μV/K in the median, and nine in ten by under 70. Our checks add no k-points between the lines that a note describes, so a value can occasionally be off by several times what they show, above all where many bands cross near an edge, as in a supercell."}, "notes": ["The undoped values hang on the gap, and the coefficient above all on the assumption that electrons and holes have the same relaxation time. At 300 K they hold only for a perfect crystal, since a real one's defects can outnumber so few carriers.", "Each mass is that of one parabolic band with as many electrons and the same conductivity or Seebeck coefficient. Those are of the electrons alone, and count the undoped crystal's own among them.", "The values without an axis are for grains of all orientations side by side. In so low a symmetry the axes are the conductivity's principal ones, which are found anew at each doping and temperature.", "While one sign of carrier conducts, the coefficient depends on how the relaxation time changes with energy, and not on its length. The second set of values has scattering in proportion to the density of states, which in doped crystals missed measurements by more, nearly always falling short, and sometimes had the wrong sign.", "Doping only moves the Fermi level in the static crystal's bands, which is crude at 10²¹ per cm³. Phonon drag and polarons are left out, and whether the crystal can be so doped or so heated isn't calculated."], "caution": "The crystal's structure or ground state is in some doubt; see the notes after the results.", "values": {"net_doping_per_cm3": [1e+18, 1e+19, 1e+20, 1e+21], "seebeck_coefficient_microvolt_per_K": {"300 K": [-349, -166, -93, -54], "600 K": [-413, -311, -180, -92], "900 K": [-131, -303, -250, -120]}, "seebeck_coefficient_with_scattering_by_density_of_states_microvolt_per_K": {"300 K": [-299, -112, 25, -19], "600 K": [-373, -195, -32, -17], "900 K": [-275, -245, -94, -27]}, "seebeck_coefficient_by_axis_microvolt_per_K": {"best conducting": {"300 K": [-351, -170, -97, -44], "600 K": [-444, -312, -174, -81], "900 K": [-165, -331, -237, -112]}, "second": {"300 K": [-343, -159, -90, -75], "600 K": [-408, -303, -179, -104], "900 K": [-75, -283, -256, -135]}, "third": {"300 K": [-347, -162, -84, -59], "600 K": [-315, -318, -206, -107], "900 K": [-109, -248, -284, -123]}}, "conductivity_over_relaxation_time_1e18_per_ohm_m_s": {"300 K": [0.097, 0.94, 6.5, 38], "600 K": [0.088, 0.7, 5.5, 36], "900 K": [0.45, 0.7, 4.6, 33]}, "conductivity_over_relaxation_time_by_axis_1e18_per_ohm_m_s": {"best conducting": {"300 K": [0.17, 1.7, 12, 65], "600 K": [0.16, 1.3, 10, 60], "900 K": [0.73, 1.2, 8.2, 55]}, "second": {"300 K": [0.07, 0.67, 4.1, 24], "600 K": [0.06, 0.47, 3.6, 24], "900 K": [0.32, 0.48, 3.1, 23]}, "third": {"300 K": [0.049, 0.47, 2.9, 24], "600 K": [0.047, 0.35, 2.7, 24], "900 K": [0.31, 0.43, 2.6, 22]}}, "undoped_seebeck_coefficient_microvolt_per_K": {"300 K": -287, "600 K": -142, "900 K": -96}, "undoped_seebeck_coefficient_with_scattering_by_density_of_states_microvolt_per_K": {"300 K": -877, "600 K": -429, "900 K": -274}, "undoped_seebeck_coefficient_by_axis_microvolt_per_K": {"best conducting": {"300 K": -288, "600 K": -177, "900 K": -119}, "second": {"300 K": null, "600 K": -55, "900 K": -35}, "third": {"300 K": -503, "600 K": -143, "900 K": -106}}, "undoped_conductivity_over_relaxation_time_1e18_per_ohm_m_s": {"300 K": 9.3e-05, "600 K": 0.043, "900 K": 0.44}, "undoped_conductivity_over_relaxation_time_by_axis_1e18_per_ohm_m_s": {"best conducting": {"300 K": 0.00015, "600 K": 0.072, "900 K": 0.71}, "second": {"300 K": 6.6e-05, "600 K": 0.03, "900 K": 0.31}, "third": {"300 K": 5.8e-05, "600 K": 0.029, "900 K": 0.3}}, "undoped_carriers_of_each_sign_per_cm3": {"300 K": 650000000000000.0, "600 K": 4e+17, "900 K": 5.4e+18}, "fermi_level_above_the_conduction_band_bottom_eV": {"300 K": [-0.04, 0.04, 0.17, 0.35], "600 K": [-0.15, -0.03, 0.12, 0.33], "900 K": [-0.18, -0.12, 0.06, 0.31]}, "conductivity_mass_in_electron_masses": {"300 K": [0.29, 0.3, 0.44, 0.74], "600 K": [0.39, 0.4, 0.51, 0.78], "900 K": [0.54, 0.55, 0.61, 0.84]}, "seebeck_mass_in_electron_masses": {"300 K": [0.32, 0.33, 0.72, 1.8], "600 K": [0.52, 0.56, 0.87, 1.6], "900 K": [0.88, 0.89, 1.1, 1.5]}, "highest_power_factor_over_relaxation_time_1e10_W_per_m_K2_s": {"300 K": 11, "600 K": 31, "900 K": 49}, "doping_at_that_power_factor_per_cm3": {"300 K": 9e+20, "600 K": 8e+20, "900 K": 7e+20}, "seebeck_coefficient_at_that_power_factor_microvolt_per_K": {"300 K": -58, "600 K": -104, "900 K": -137}, "with_a_coefficient_of_at_least_100_microvolt_per_K": {"highest_power_factor_over_relaxation_time_1e10_W_per_m_K2_s": {"300 K": 3.3}, "doping_at_that_power_factor_per_cm3": {"300 K": 4e+19}, "seebeck_coefficient_at_that_power_factor_microvolt_per_K": {"300 K": -101}}, "gap_of_these_bands_eV": 0.54}, "structure": {"cell": {"a": 6.014, "b": 3.999, "c": 10.818, "beta": 87.35}, "sites": [["Sb", "2e", 0.2708, 0.25, 0.4328], ["As", "2e", 1.0042, 0.25, 0.8567], ["Se", "2e", 0.625, 0.25, 0.7427], ["Se", "2e", 0.764, 0.25, 1.0446], ["Se", "2e", 0.8611, 0.25, 0.3755]], "relaxed_in": "r²SCAN+rVV10", "starting_structure": "a calculated one from the Alexandria database"}, "ground_state": {"method": "r²SCAN+rVV10", "program": "dft", "energy_above_hull_meV_per_atom": 102, "magnetic_order": "none"}, "notes_on_the_results": {"notes": ["The bands are r²SCAN's, corrected by a fit to HSE06's own levels at 38 k-points. Near the edges the fit misses a point that is left out of it by about 6 meV, on average.", "The bands have a gap of 0.54 eV, against a gap of 0.33 eV in r²SCAN with spin–orbit coupling. HSE06 was made self-consistent on a thin k-mesh, which can widen a narrow gap by about 0.05 eV.", "Within 0.3 eV of their bottom, the conduction bands have minima at the zone-boundary point k = (0.5, 0, 0) (one valley) and at a point near k = (0, 0.23, 0) (2 valleys, 0.28 eV higher). Here k is in the reciprocal axes of the conventional cell. Valleys with a barrier of under 15 meV between them count as one. Where two bands cross, the interpolation can make the crossing look like a valley.", "The sums count the calculated bands' states within 1.2 eV of the band edges, with BoltzTraP2's limit on the Fermi function's argument (fd._FD_XMAX) set to 60. For the second set, our script finds the mean squared velocity at each energy in bins of 0.005 meV, on up to eight randomly shifted k-meshes.", "BoltzTraP2 interpolated the bands from 1,209 k-points that symmetry leaves distinct, and misses further points near the edges by about 1 meV. The crystal's lattice planes lie up to 10.8 Å apart, so each k-point near a band edge was put on a line of 12 across the zone, at right angles to those planes. As a check, the sums were repeated with lines of half as many, and with a Fourier series that is smoother from one line to the next, each time with other random shifts. That changes the given tables of Seebeck coefficients and conductivities by 2% or less, with a coefficient's size taken as at least 86 μV/K and at most 500. Any that it changes by over 5%, or doesn't give, is null, as is an axis's coefficient wherever its conductivity is. So is any mass or power factor that rests on one, or itself changes by over 10%, or whose best doping isn't settled.", "The undoped crystal's own electrons and holes change the coefficient by 10 μV/K or more up to 10¹⁸ per cm³ at 600 K and up to 10¹⁹ at 900 K, and the second set's often at heavier doping and lower temperature too. Those values hang on the gap, and on giving electrons and holes the same relaxation time.", "The highest power factor is sought among the dopings of 10¹⁷ to 10²¹ per cm³ that give the coefficient the carriers' own sign, and leave the Fermi level within 0.5 eV of the gap. At 300 K its coefficient is under 100 μV/K in size, so the carriers' own conduction of heat would leave a poor thermoelectric.", "The remaining notes are on the crystal's structure and ground state.", "The crystal's relaxation moved far from the starting structure.", "Another structure of this formula, one from Alexandria in space group Pnma, lies 88 meV per atom below the crystal.", "In r²SCAN+rVV10, a gap as narrow as this crystal's is often half the real one, or less."]}, "run_times": {"this_property": ["r²SCAN single point, 2 runs (10 atoms): 12 s (40 k-points) and 17 s (144 k-points) on 4 vCPUs (AMD EPYC).", "r²SCAN single point with band energies (10 atoms, 100 k-points, bands at 155 k-points): 12 s on 16 vCPUs (AMD EPYC).", "r²SCAN single point with band energies, 2 runs (10 atoms, 100 k-points): 15 s (bands at 15 k-points) and 20 s (bands at 45 k-points) on 4 vCPUs (AMD EPYC).", "r²SCAN+SOC single point with band energies, 11 runs (10 atoms, 80 k-points): from 10 s (bands at 12 k-points) to 44 s (bands at 87 k-points) on 16 vCPUs, summing to 5.2 min.", "Gaussian-process model of a hybrid's correction to the bands, 3 runs: 1 to 2 s each on 4 vCPUs, summing to 5 s.", "HSE06+SOC single point with band energies, 3 runs (10 atoms, 18 k-points, light settings): from 79 s (bands at 12 k-points) to 1.8 min (bands at 9 k-points) on 16 vCPUs (AMD EPYC), summing to 4.6 min.", "r²SCAN+SOC single point with band energies, 8 runs (10 atoms, 80 k-points): from 39 s to 92 s (both of those: bands at 87 k-points) on 16 vCPUs (Intel Xeon), summing to 9.3 min.", "BoltzTraP2, band interpolation and Boltzmann transport, 3 runs (10 atoms, 8 bands): from 39 s to 76 s (both of those: 1,209 irreducible k-points) on 4 vCPUs (AMD EPYC), summing to 3.2 min.", "BoltzTraP2, band interpolation and search for valleys (10 atoms, 8 bands, 521 irreducible k-points): 28 s on 4 vCPUs (AMD EPYC).", "Together these used 5.5 vCPU-hours."]}}